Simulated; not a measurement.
{"formula": "C14H15ClN4O", "space_group": "P-1", "property": "spin–orbit splittings at the band edges", "method": {"name": "r²SCAN with spin–orbit coupling", "program": "dft", "known_error": "In our tests on 11 semiconductors with no atom heavier than tellurium, r²SCAN's split-off energies were typically 5% under the measured ones (in Carrier and Wei, arXiv:cond-mat/0403409), while its gaps are usually too narrow, and its spin splittings have had only one test against measurement (Sakano et al., arXiv:1205.3005)."}, "notes": ["The bands, and so the gap, were made self-consistent with spin–orbit coupling, with no atom moved.", "The crystal has an inversion, which with time reversal keeps every level twofold, so no band's spins are split.", "Coordinates of k are in the reciprocal axes of the conventional cell.", "The remaining notes are on the crystal's structure and ground state.", "In a crystal of molecules, the gap in r²SCAN+rVV10 was typically 35 to 45% narrower than by G₀W₀ in our tests."], "values": {"r²SCAN_gap_without_the_coupling_eV": 3.23, "r²SCAN_gap_with_the_coupling_eV": 3.23, "valence_top_at": "near k = (−0.54, 0.42, 0.25)", "conduction_bottom_at": "zone-boundary point k = (0.5, 0, 0)", "valence_spin_splitting_meV": 0, "valence_spin_splitting_coefficient_α_eV_Å": 0, "conduction_spin_splitting_meV": 0, "conduction_spin_splitting_coefficient_α_eV_Å": 0}, "structure": {"cell": {"a": 7.901, "b": 7.913, "c": 11.172, "alpha": 91.69, "beta": 107, "gamma": 91.54}, "sites": [["C", "2i", 0.0338, 0.231, 0.3392], ["C", "2i", 0.0408, 0.6087, 0.6434], ["C", "2i", 0.0516, 0.9342, 0.6652], ["C", "2i", 0.1767, 0.8842, 0.0814], ["C", "2i", 0.1737, 0.7159, 0.1138], ["C", "2i", 0.217, 0.2229, 0.3567], ["C", "2i", 0.2192, 0.9487, 0.4074], ["C", "2i", 0.23, 0.9284, 0.9781], ["C", "2i", 0.2255, 0.592, 0.0423], ["C", "2i", 0.2829, 0.8049, 0.9062], ["C", "2i", 0.2804, 0.6368, 0.9397], ["C", "2i", 0.3085, 0.1206, 0.6844], ["C", "2i", 0.3377, 0.2537, 0.7893], ["C", "2i", 0.3464, 0.8508, 0.7959], ["H", "2i", 0.0387, 0.5036, 0.3465], ["H", "2i", 0.1356, 0.9817, 0.1361], ["H", "2i", 0.1317, 0.6824, 0.1944], ["H", "2i", 0.2112, 0.286, 0.8034], ["H", "2i", 0.2285, 0.0597, 0.9526], ["H", "2i", 0.2217, 0.1688, 0.5989], ["H", "2i", 0.2228, 0.4604, 0.0662], ["H", "2i", 0.2567, 0.7297, 0.4979], ["H", "2i", 0.3221, 0.5407, 0.8846], ["H", "2i", 0.3693, 0.7364, 0.7468], ["H", "2i", 0.3974, 0.3672, 0.7629], ["H", "2i", 0.4269, 0.2123, 0.877], ["H", "2i", 0.4345, 0.089, 0.6689], ["H", "2i", 0.4475, 0.8476, 0.5055], ["H", "2i", 0.4729, 0.922, 0.8295], ["O", "2i", 0.1762, 0.589, 0.6122], ["N", "2i", 0.0439, 0.93, 0.3742], ["N", "2i", 0.2282, 0.9611, 0.709], ["N", "2i", 0.3109, 0.0889, 0.3873], ["N", "2i", 0.317, 0.8205, 0.4604], ["Cl", "2i", 0.3409, 0.4047, 0.3461]], "relaxed_in": "r²SCAN+rVV10", "starting_structure": "a measured one from the Crystallography Open Database"}, "ground_state": {"method": "r²SCAN+rVV10", "program": "dft", "energy_above_hull_meV_per_atom": 226, "magnetic_order": "none"}, "notes_on_the_results": {"notes": ["Without the coupling, neither edge is a threefold level that lies clear of the other bands, so no split-off energy is given."]}, "run_times": {"this_property": ["r²SCAN single point, 2 runs (70 atoms): 13 s (18 k-points) and 26 s (72 k-points) on 16 vCPUs (Intel Xeon).", "r²SCAN single point with band energies, 3 runs (70 atoms, 18 k-points): from 20 s (bands at 15 k-points) to 50 s (bands at 95 k-points) on 16 vCPUs (Intel Xeon), summing to 1.9 min.", "r²SCAN+SOC single point with band energies (70 atoms, 18 k-points, with a search for the band edges over many further k-points): 78 s on 16 vCPUs (Intel Xeon).", "Together these used 61 vCPU-minutes."]}}